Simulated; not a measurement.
{"formula": "Ag4AuGa", "space_group": "Amm2", "property": "relaxed structure and formation energy", "method": {"name": "r²SCAN", "program": "dft", "known_error": "On alloys and other crystals with few anions or none in our tests, it missed measured formation enthalpies by 0.05 eV per atom and volumes by 1.5% on average. Its competing phases and elements may have used any of our builds. Put on one zero, their energies agreed within 0.13 meV per atom in nine of ten, but about one magnetic run in fifty ended in another state."}, "notes": ["A learned potential took the relaxation's first steps, and DFT finished it. No distortion of lower symmetry was looked for, except any that an order of spins or orbitals brings, so the crystal may be unstable against one.", "The values with spin–orbit coupling rest on a further run, with no atom moved. All the others leave it out.", "The hull is built from a list of measured and predicted phases of these elements, in the same method. Most of those were relaxed by a learned potential and then loosely by DFT, which in a few left the potential's cell as it was.", "In our tests the cohesive energies of 22 transition metals missed by 0.4 eV per atom on average, and a compound carries its elements' errors in proportion.", "The states at the Fermi level are averaged over about 0.1 eV.", "A label such as Ag1 counts that element's sites, in the structure's order.", "The formation energy is relative to fcc Ag, fcc Au and α-Ga.", "Our list of phases has no other structure of this formula, so none was compared."], "values": {"formation_energy_eV_per_atom": -0.024, "energy_above_hull_meV_per_atom": 55, "cohesive_energy_eV_per_atom": 2.98, "band_gap_eV": 0.0, "states_at_fermi_level_per_eV_per_atom": 0.24, "unenhanced_sommerfeld_coefficient_mJ_per_K2_per_mol_of_atoms": 0.58, "density_g_per_cm3": 11.3, "volume_Å3_per_atom": 17.1, "magnetic_order": "none", "formation_energy_with_spin_orbit_eV_per_atom": -0.023, "band_gap_with_spin_orbit_eV": 0.0, "states_at_fermi_level_with_spin_orbit_per_eV_per_atom": 0.25, "dimensions_of_bonding": 3, "is_polar": true, "nearest_neighbours_Å": {"Ag–Ga": 2.83, "Ag–Ag": 2.84, "Ag–Au": 2.89}, "neighbours": {"Ag1": "6 Ag (2 at 2.84, 2 at 2.88 and 2 at 2.92 Å), 4 Ga at 2.89 Å and 2 Au at 2.92 Å [anticuboctahedron]", "Ag2": "8 Ag (2 at 2.84, 4 at 2.89 and 2 at 2.92 Å), 2 Ga at 2.87 Å and 2 Au at 2.89 Å [anticuboctahedron]", "Ag3": "2 Ga at 2.86 Å, 6 Ag (2 at 2.88, 2 at 2.92 and 2 at 2.96 Å) and 4 Au at 2.91 Å [anticuboctahedron]", "Ag4": "2 Ga at 2.83 Å, 8 Ag (4 at 2.89, 2 at 2.92 and 2 at 2.96 Å) and 2 Au at 2.90 Å [anticuboctahedron]", "Au": "10 Ag at 2.89 to 2.92 Å and 2 Au at 2.92 Å [anticuboctahedron]", "Ga": "10 Ag at 2.83 to 2.89 Å and 2 Ga at 2.92 Å [anticuboctahedron]"}, "lowest_mixture_of_other_formulas": [{"formula": "Ag8Au", "space_group": "I4/mmm", "share_of_atoms": 0.75, "formation_energy_eV_per_atom": -0.03, "structure_is_from": "Alexandria"}, {"formula": "AuGa2", "space_group": "Fm-3m", "share_of_atoms": 0.25, "formation_energy_eV_per_atom": -0.225, "structure_is_from": "the Materials Project"}], "energy_above_that_mixture_meV_per_atom": 55}, "structure": {"cell": {"a": 4.717, "b": 2.917, "c": 14.918}, "sites": [["Ag", "2a", 0, 0, 0], ["Ag", "2a", 0, 0, 0.3365], ["Ag", "2b", 0.5, 0, 0.1107], ["Ag", "2b", 0.5, 0, 0.7831], ["Au", "2a", 0, 0, 0.6695], ["Ga", "2b", 0.5, 0, 0.4456]], "relaxed_in": "r²SCAN", "before_relaxation": {"source": "a calculated one from the Alexandria database", "space_group": "Amm2", "cell": {"a": 4.776, "b": 2.937, "c": 15.12}, "sites": [["Ag", "2a", 0, 0, 0], ["Ag", "2a", 0, 0, 0.3354], ["Ag", "2b", 0.5, 0, 0.1103], ["Ag", "2b", 0.5, 0, 0.7822], ["Au", "2a", 0, 0, 0.6687], ["Ga", "2b", 0.5, 0, 0.4447]]}}, "notes_on_the_results": {"notes": ["No lower state came from starting with parallel spins."]}, "run_times": {"relaxation_and_ground_state": ["The learned potential PET-MAD, first guess at the structure, which DFT may not use (6 atoms): 11 s on 4 vCPUs (AMD EPYC).", "r²SCAN single point, 5 runs (6 atoms): from 11 s (336 k-points, light settings) to 31 s (972 k-points) on 4 vCPUs, summing to 91 s.", "r²SCAN relaxation (6 atoms, 360 k-points, 5 steps): 25 s on 4 vCPUs (Intel Xeon).", "r²SCAN relaxation (6 atoms, 972 k-points, 4 steps): 15 s on 16 vCPUs (AMD EPYC).", "r²SCAN single point with band energies (6 atoms, 450 k-points, bands at 373 k-points): 15 s on 16 vCPUs (AMD EPYC).", "r²SCAN single point with density of states (6 atoms, 200 k-points, 1,600-point k-mesh for the density of states): 34 s on 4 vCPUs (Intel Xeon).", "r²SCAN+SOC single point with density of states (6 atoms, 200 k-points, 1,600-point k-mesh for the density of states): 32 s on 16 vCPUs (AMD EPYC).", "Together these used 27 vCPU-minutes."]}}